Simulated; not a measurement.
{"series": "A molecule breaks one of a surface atom's bonds (the etchant: HF; the proton's relay: H₂O; the surface: β-Si₃N₄(10-10) with 4.5 NH₂ and 4.5 NH per nm²; the site: 1; the bond: to *N (a back bond); the atom's bonds to the solid: 3)", "what_changes": "the atom's end groups", "about": "These values are gathered from the members' own records, and the series may have further members that aren't given here. A pair of members is compared in the methods that have both. The methods disagree on it if two put it in opposite orders, each by more than any stated margin, and it's otherwise too close to tell if one is within that margin. Signs are counted likewise. A percentage is null where the mean size is within the margin. Agreement between methods doesn't show that they're right.", "quantities": [{"quantity": "the reaction energy, in eV", "methods_and_checks": ["Plane-wave PAW DFT on slabs in VASP 6.6.1, with no zero-point terms. A learned potential proposed the structures, r²SCAN+rVV10 converged them, and any other method is a single point on those. Where 17 saddles from the same search were set against experiments, mostly for small molecules on silicon and metals, r²SCAN+rVV10's energy from the gas was off by 0.38 eV on average (70% of their mean size), and too low in 16. Against seven measured activation energies of eliminations from silanes, halodisilanes and germanes in the gas, r²SCAN+rVV10 with zero-point terms was off by 0.18 eV on average (8%), and missed our mark on the changes between like reactions (0.28 eV off, or about 100% of their mean size). On those molecules ωB97M-V (7%) and CCSD(T) (5%) met our marks. The highest step of one atom's removal didn't predict the measured activation energies of eight whole etches of Si and SiO₂, and missed our mark. Three of those, all by halogens or their atoms, had a stage for which no path to a stable product was found, and the other five were off by 0.8 eV on average (about 80%). These checks, and any counts of repeated searches, are from calculations in our DFT code, another code. The quickest 26 of 28 steps that were searched afresh in both codes had the same sort of outcome, though in one a search found only a part of the path. Their r²SCAN+rVV10 barriers and other energies differed by a mean 0.018 eV (under 2%), and by at most 0.05 eV but for two reaction energies (0.13 and 0.28 eV), whose searches probably found different products. The other 2 weren't compared. RPBE has no dispersion term, so can put a state that dispersion binds, as it does a large adsorbed molecule, far too high. The methods' agreement is therefore also counted without it."], "members": [{"member": "(NH₂)", "note": "It's to the lowest product found. The first search's product gives -0.60 eV in r²SCAN+rVV10.", "r²SCAN+rVV10": -0.85, "HSE06-D3(BJ)": -0.63, "rev-vdW-DF2": -0.77, "RPBE": -0.45}, {"member": "F", "note": "It's to the lowest product found. The first search's product gives -0.47 eV in r²SCAN+rVV10.", "r²SCAN+rVV10": -0.69, "HSE06-D3(BJ)": -0.49, "rev-vdW-DF2": -0.61, "RPBE": -0.3}], "agreement": {"margin": 0.03, "all methods but RPBE": {"on_each_member's_sign": {"agree": 2, "disagree": 0}, "on_each_pair's_order": {"agree": 1, "disagree": 0}}, "all methods": {"on_each_member's_sign": {"agree": 2, "disagree": 0}, "on_each_pair's_order": {"agree": 1, "disagree": 0}}, "HSE06-D3(BJ) against r²SCAN+rVV10": {"on_each_member's_sign": {"agree": 2, "disagree": 0}, "on_each_pair's_order": {"agree": 1, "disagree": 0}, "mean_difference": 0.21, "mean_absolute_difference_as_percent_of_the_mean_size": 27.3, "mean_absolute_difference_in_changes_between_members_as_percent_of_their_mean_size": 12.5}, "rev-vdW-DF2 against r²SCAN+rVV10": {"on_each_member's_sign": {"agree": 2, "disagree": 0}, "on_each_pair's_order": {"agree": 1, "disagree": 0}, "mean_difference": 0.08, "mean_absolute_difference_as_percent_of_the_mean_size": 10.4, "mean_absolute_difference_in_changes_between_members_as_percent_of_their_mean_size": 0.0}, "RPBE against r²SCAN+rVV10": {"on_each_member's_sign": {"agree": 2, "disagree": 0}, "on_each_pair's_order": {"agree": 1, "disagree": 0}, "mean_difference": 0.395, "mean_absolute_difference_as_percent_of_the_mean_size": 51.3, "mean_absolute_difference_in_changes_between_members_as_percent_of_their_mean_size": 6.3}}}]}